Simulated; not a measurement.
{"molecule": "CrI2", "what": "The cross section and rate for the ionisation of chromium diiodide by electrons, with its polarisability, in the gas", "formula": "CrI2", "about": "Each species is calculated as one molecule in vacuum, in its lowest form found. Molecules are chosen to fill series, and some have never been made.", "series": ["The ions of MI2, in the gas", "The ions of CrX2, in the gas", "The ions of CrIₙ, in the gas"], "method": {"structure": "The lowest form found of the neutral, a quintet, from starts that the learned potential OrbMol-v2 proposed. It was relaxed in ωB97X-D3(BJ), in PySCF.", "cross_section": "The binary-encounter-Bethe (BEB) model of Kim and Rudd (Phys. Rev. A 50, 3954), a formula with no fitted constant, on the binding and kinetic energies of Hartree–Fock orbitals from PySCF 2.15.1. Those are in def2-TZVP. The level with the largest share (54%) of the orbital that ωB97X-D3(BJ)'s ion lacks is moved to ωB97M-V's vertical ionisation energy, as is any that lies above that, and the others keep Hartree–Fock's energies, which are often too deep. The rates depend strongly on those levels, so they're rougher than the peak. It's the total over all the ions that a collision gives, but leaves out excitation followed by autoionisation. Orbitals of like energies are listed together. Atoms beyond Ne have that basis uncontracted, and SBKJC core potentials, after Huo and Kim (Chem. Phys. Lett. 319, 576). Ionisation from those cores is left out.", "on_G₀W₀'s_levels": "The same sum, on ωB97X-D3(BJ)'s orbitals in that basis, with their binding energies from PySCF's G₀W₀ (density-fitted, by analytic continuation), and with no level moved. Each estimates a band of the photoelectron spectrum, without spin–orbit coupling, though beyond about 20 eV a real band often breaks up into satellites. Levels that DFT puts deeper than 40 eV only keep DFT's energies, and are marked so. A level's make-up is Löwdin's, in the free atoms' orbitals. Each spin has levels of its own, which only roughly stand for the ion's multiplets.", "dipole_and_polarisability": "ωB97M-V without its VV10 term, in PySCF, with all electrons in x2c-TZVPPall and diffuse functions. The polarisability is the electronic part alone, from the dipole in small static fields."}, "checks_against_measurements": ["On 1 measured peak cross section of a transition metal's compound, BEB on Hartree–Fock's levels is off by 0.30 Å² (2.0%), but that is too few to judge. BEB on G₀W₀'s levels is off by 9.7%.", "The rates, and the cross sections away from the peak, aren't checked.", "On 23 measured first photoelectron bands of transition metals' compounds (mostly closed shells), G₀W₀ is off by a mean of 0.25 eV (2.6%) and at most 0.7 eV, which passes the limit of 5% that was set beforehand. Their deeper levels aren't checked.", "On 16 measured polarisabilities (of hydrides, halides, three metallocenes and OsO4), ωB97M-V is off by a mean of 0.31 Å³ (3.6%), which passes the limit of 6% that was set beforehand, as do its trends. It had no case like this one, so this counts as unchecked."], "doubts": ["Some of these results are doubtful; see the notes after them."], "vertical_ionisation_energy_eV": {"ωB97M-V": 9.11, "PBE0-D3(BJ)": 8.77, "r²SCAN-D4": 8.43, "B2GP-PLYP-D3(BJ)": 9.18, "CCSD(T)": 8.97}, "Hartree–Fock_orbitals_[binding_eV,kinetic_eV,electrons]": [[9.8, 20.6, 1, "moved to the ionisation energy"], [10.2, 13.8, 4], [10.3, 12.7, 3], [11.0, 17.3, 2], [11.7, 22.2, 1], [12.0, 15.3, 1], [15.9, 138.8, 1], [16.5, 145.0, 2], [17.4, 139.7, 1], [23.9, 10.8, 3], [24.1, 13.4, 1], [56.1, 82.7, 1], [58.0, 82.7, 2], [67.7, 84.4, 2], [69.1, 84.1, 1], [93.4, 45.4, 1], [102.3, 45.8, 1]], "BEB_cross_section_Å²": {"10 eV": 0.0941, "12 eV": 1.61, "15 eV": 4.5, "20 eV": 8.03, "30 eV": 11.8, "50 eV": 13.8, "70 eV": 13.6, "100 eV": 12.5, "200 eV": 9.3, "500 eV": 5.27, "1000 eV": 3.16}, "its_peak": {"eV": 54, "Å²": 13.8}, "BEB_rate_coefficient_for_Maxwellian_electrons_m³_per_s": {"kT = 2 eV": {"value": 7.5e-16, "with_the_methods'_highest_and_lowest_ionisation_energies": [7.4e-16, 8.3e-16]}, "kT = 3 eV": {"value": 5.4e-15, "with_the_methods'_highest_and_lowest_ionisation_energies": [5.4e-15, 5.8e-15]}, "kT = 5 eV": {"value": 3e-14, "with_the_methods'_highest_and_lowest_ionisation_energies": [3e-14, 3.1e-14]}, "kT = 10 eV": {"value": 1.3e-13, "with_the_methods'_highest_and_lowest_ionisation_energies": [1.3e-13, 1.3e-13]}}, "on_G₀W₀'s_levels": {"G₀W₀_levels_[binding_eV,kinetic_eV,electrons,make-up]": [[9.2, 43.1, 1, "87% I 5p"], [9.7, 24.8, 1, "90% I 5p"], [10.0, 14.8, 2, "93% I 5p"], [10.1, 13.0, 2, "98% I 5p"], [10.1, 17.5, 2, "94% I 5p"], [10.4, 63.6, 1, "45% I 5p, 35% Cr 3d"], [10.6, 19.0, 1, "93% I 5p"], [10.7, 29.8, 1, "81% I 5p"], [11.4, 124.4, 1, "82% Cr 3d"], [11.4, 141.2, 1, "95% Cr 3d"], [11.6, 17.8, 1, "80% I 5p"], [11.7, 117.0, 1, "86% Cr 3d"], [12.6, 95.5, 1, "65% Cr 3d, 28% I 5p"], [20.8, 11.3, 4, "92% I 5s"], [50.9, 82.5, 1, "100% Cr 3p", "DFT's"], [52.2, 82.5, 2, "100% Cr 3p", "DFT's"], [56.8, 83.8, 3, "100% Cr 3p", "DFT's"], [82.0, 45.1, 1, "99% Cr 3s", "DFT's"], [86.6, 45.6, 1, "99% Cr 3s", "DFT's"]], "BEB_cross_section_Å²": {"10 eV": 0.0736, "12 eV": 1.8, "15 eV": 4.69, "20 eV": 8.2, "30 eV": 12.2, "50 eV": 14.5, "70 eV": 14.5, "100 eV": 13.5, "200 eV": 10.2, "500 eV": 5.87, "1000 eV": 3.53}, "its_peak": {"eV": 58, "Å²": 14.6}, "BEB_rate_coefficient_for_Maxwellian_electrons_m³_per_s": {"kT = 2 eV": 8e-16, "kT = 3 eV": 5.7e-15, "kT = 5 eV": 3.1e-14, "kT = 10 eV": 1.3e-13}, "agreement": "Its first level, at 9.21 eV, is within 1% of ωB97M-V's vertical ionisation energy without its spin–orbit shift. Its peak is 6% above that on Hartree–Fock's levels, and its rate at kT = 3 eV is 5% above theirs."}, "in_ωB97M-V": {"dipole_moment_D": 2.12, "mean_polarisability_Å³": 16.3}, "atoms_in_ωB97X-D3(BJ)_Å": "Cr 0.000 0.000 0.000; I -2.317 -0.121 0.943; I 1.706 -1.120 -1.452", "notes_on_the_results": {"doubts": ["In ωB97M-V, CrI2⁺ at the neutral's structure is a mixture of spins (⟨S²⟩ is 4.70, against 3.75 for a pure quartet), and no energy is corrected for that.", "In B2GP-PLYP-D3(BJ), CrI2⁺ at the neutral's structure slid away from the electronic state that it started in."]}, "run_times": ["ωB97X-D3(BJ) relaxations of a neutral species, with its vibrations, and its single points in four functionals and with spin–orbit coupling, and its ions at that structure, its Hartree–Fock orbitals and its dipole in small fields, in PySCF (3 atoms): 968 s on 4 vCPUs (AMD EPYC).", "ωB97X-D3(BJ) single points of a neutral and its cation, with the neutral's Hartree–Fock orbitals and G0W0 levels, in PySCF (3 atoms): 92 s on 4 vCPUs (AMD EPYC)."]}